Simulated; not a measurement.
{"material": "amorphous Si₆₃La₂₄Ca₁₃ oxide", "family": "silicate glasses and oxynitrides", "design": {"base": "Si", "second": "Ca", "second_percent": 13, "third": "La", "third_percent": 24, "fourth": null, "fourth_percent": 0, "nitrogen": 0}, "nominal_atomic_percent": {"Ca": 4.73, "La": 8.73, "O": 63.64, "Si": 22.91}, "method": "The learned potential PET-MAD-S 1.6 cooled 6 melts of about 100 atoms (starting temperature 3300 to 4300 K) at 73 to 95 K/ps, with its pressure corrected to DFT's, to 45% of their starting temperature, and then to 300 K in a few ps. r²SCAN+rVV10 then relaxed each glass's atoms and volume at 0 K. Springs kept the hot anions from pairing. So fast a quench leaves more disorder than a real glass has, and the composition may really crystallise or unmix. VASP then calculated the cells in r²SCAN+rVV10 at one k-point, without spin. A cell counts as relaxed if no force is over 0.15 eV/Å. A learned potential proposes how the ions follow a strain or a field, and directions in which it slides are pinned. That can leave one cell's modulus a fifth too high. The moduli are Voigt's averages, an upper bound. Neighbours are counted within 1.32 times the cation's usual distance to its three nearest anions, and their means are over the cations. The mean bond length averages each kind of bond's median. The formation energy is from the elements' crystals and molecules, whose runs had their own cutoff and k-meshes, with no correction. ε∞ and the Born charges are plain r²SCAN's. The spectrum is VASP's r²SCAN+U, with a U of 3 eV on La's 4f shell, in Dudarev's form. It is of independent electrons on a 2×2×2 mesh, with the empty bands raised by HSE06's shift from r²SCAN+U's levels. Tauc's line is fitted where α is 30,000 to 200,000 per cm, and no gap is given where it ends well below the cells' lowest transitions. The index is at 633 nm, from ε∞ in a finite field, with that spectrum's dispersion.", "check_against_measurements": {"summary": "Against measurements on dense films and bulk glasses of oxides and oxynitrides, this method's mean error, and its root-mean-square error in a change, were: density 1% low and 5% (45 cases); Young's modulus 18% low and 21% (29 cases); index 1% high and 3% (34 cases); dielectric constant κ 3% low and 37% (76 cases); Tauc gap 13% low and 23% (31 cases, and 1 with no value). Over amorphous materials of all sorts, they were 1% high and 2% for 50 bond lengths, and 1% high and 13% for 53 coordination numbers. No formation energy or thermal conductivity was compared. Those cases had no U on La, so the Tauc gap and the index with it haven't been compared with measurements.", "properties": {"density": {"bar": "met", "least_change_taken_as_resolved": "12%"}, "Young's modulus": {"bar": "missed, with an error in a change of 21% (23% among films), against a bar of 11% and 64% for predicting no change", "least_change_taken_as_resolved": "26%"}, "refractive index": {"bar": "missed, with an error in a change of 4.1% among films, against a bar of 3.5% and 19% for predicting no change", "least_change_taken_as_resolved": "7%"}, "dielectric constant κ": {"bar": "missed, with an error in a change of 37% (45% among films), against a bar of 15% and 90% for predicting no change", "least_change_taken_as_resolved": "57%"}, "Tauc gap": {"bar": "missed, with an error in a change of 23%, against a bar of 9% and 39% for predicting no change", "least_change_taken_as_resolved": "26%"}, "mean bond length": {"bar": "missed, with an error in a change of 2.7% among films, against a bar of 2% and 22% for predicting no change", "least_change_taken_as_resolved": "4%"}, "mean coordination number": {"bar": "missed, with an error in a change of 13% (15% among films), against a bar of 10% and 69% for predicting no change", "least_change_taken_as_resolved": "17%"}}}, "density_g_per_cm3": {"mean": 3.534, "standard_error": 0.032, "cells": 6}, "youngs_modulus_gpa": {"mean": 69.967, "standard_error": 3.001, "cells": 6}, "refractive_index": {"mean": 1.669, "standard_error": 0.005, "cells": 4}, "static_dielectric_constant": {"mean": 9.109, "standard_error": 0.578, "cells": 4}, "tauc_gap_ev": {"mean": 6.247, "standard_error": 0.07, "cells": 4}, "mean_coordination": {"mean": 5.032, "standard_error": 0.033, "cells": 6}, "mean_bond_length_angstrom": {"mean": 2.045, "standard_error": 0.003, "cells": 6}, "formation_energy_ev_per_atom": {"mean": -3.23, "standard_error": 0.007, "cells": 6}, "reuss_lower_bound_on_youngs_modulus_gpa": 63.054, "neighbours": {"Ca": {"O": {"number": 6.321, "median_distance_angstrom": 2.408}}, "La": {"O": {"number": 7.0, "median_distance_angstrom": 2.498}}, "O": {"Ca": {"number": 0.466, "median_distance_angstrom": 2.408}, "La": {"number": 0.958, "median_distance_angstrom": 2.498}, "Si": {"number": 1.45, "median_distance_angstrom": 1.629}}, "Si": {"O": {"number": 4.022, "median_distance_angstrom": 1.629}}}, "spectrum": {"note": "Near and below the gap it includes the defect states that so fast a quench leaves.", "photon_energy_ev": [5.2, 5.7, 6.2, 6.7, 7.2, 7.7, 8.2, 8.7, 9.2], "epsilon_2": [0.0, 0.008, 0.045, 0.126, 0.358, 0.81, 1.432, 2.056, 2.39]}, "notes_on_the_results": {"remarks": ["HSE06's highest filled and lowest empty levels at Γ, which may be a defect's, lie 5.31, 5.46, 5.34, 5.28 eV apart in the cells. It puts the six levels on each side of the gap 1.15 eV further apart, on average, than r²SCAN+U does.", "Tauc's line is fitted to the cells' mean r²SCAN+U spectrum of independent electrons, raised by that much, where α is 30,000 to 200,000 cm⁻¹. α first reaches 10,000 cm⁻¹ at 6.35 eV and 100,000 cm⁻¹ at 7.45 eV.", "The cells' own indices are 1.668, 1.684, 1.664, 1.660, and those cells' mean density is 3.504 g/cm³."]}, "run_times": ["melt and quench on the learned potential PET-MAD-S 1.6 (with VASP's single points, to correct its pressure), 6 runs (96 to 102 atoms): 5,583 to 9,112 s each on 4 vCPUs (AMD EPYC).", "r²SCAN+rVV10 relaxation in VASP, 6 runs (96 to 102 atoms): 412 to 2,163 s each on 16 vCPUs (AMD EPYC, Intel Xeon).", "r²SCAN response to a field in VASP, 4 runs (96 to 102 atoms): 1,036 to 2,824 s each on 16 vCPUs (AMD EPYC, Intel Xeon).", "r²SCAN response to a field in VASP (again, by damped steps, as the Born charges had missed their sum rule) (99 atoms): 1,205 s on 16 vCPUs (Intel Xeon).", "r²SCAN+rVV10 force constants in VASP, 4 runs (96 to 102 atoms): 919 to 1,194 s each on 16 vCPUs (AMD EPYC, Intel Xeon).", "r²SCAN+rVV10 elastic constants in VASP, 6 runs (96 to 102 atoms): 614 to 2,864 s each on 16 vCPUs (AMD EPYC, Intel Xeon).", "HSE06 levels in VASP, 4 runs (96 to 102 atoms): 157 to 289 s each on 16 vCPUs (AMD EPYC, Intel Xeon).", "r²SCAN+U levels in VASP, 4 runs (96 to 102 atoms): 158 to 307 s each on 4 vCPUs (AMD EPYC, Intel Xeon).", "r²SCAN+U optical spectrum in VASP, 4 runs (96 to 102 atoms): 662 to 819 s each on 16 vCPUs (AMD EPYC)."]}